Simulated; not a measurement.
{"formula": "K2AtBr5", "space_group": "P-1", "property": "refractive index and optical absorption", "method": {"name": "r²SCAN with spin–orbit coupling, by independent particles, with the shift that would give HSE06's gap without the coupling, and without excitons, local fields or phonons", "program": "dft", "known_error": "In our tests it missed 15 measured gaps of compounds of Tl, Pb or Bi by 0.4 eV on average, mostly too low, and eight refractive indices were 4% too high."}, "notes": ["Each transition is smeared by 0.1 eV, which limits how well an onset is placed.", "Local fields, which are strong in a molecule or a molecular ion, would lower the index most along its bonds, and can halve the birefringence.", "The remaining notes are on the crystal's structure and ground state.", "Nearly all the compounds of At from which the hull is built are copies of like elements' compounds, so a missing competing phase is likelier than usual.", "Spin–orbit coupling, left out unless a result names it, is strong in At. In our r²SCAN tests it raised four astatides' formation energies by 0.2 eV per At atom, lowered KAtF₄'s by as much, and narrowed the astatides' gaps by up to 0.9 eV.", "The gap of a halide in r²SCAN+rVV10 is typically 25 to 35% too narrow, by our tests.", "With spin–orbit coupling a gap in r²SCAN+rVV10 is usually too narrow, so it needn't be nearer the real one than the gap without."], "values": {"refractive_index_at_long_wavelengths": 2.12, "electronic_permittivity": 4.69, "refractive_index_at_589_nm": 2.96, "refractive_index_at_589_nm_by_polarisation": {"at 49° from a": 1.66, "at 35° from c": 2.21, "at 42° from a": 4.99}, "birefringence_at_long_wavelengths": 1.047, "birefringence_at_589_nm": 3.33, "abbe_number": null, "onset_of_direct_absorption_at_1_per_μm_eV": 2.01, "onset_above_band_gap_eV": 0.03, "onset_of_direct_absorption_at_10_per_μm_eV": 2.02, "direct_absorption_at_589_nm_per_μm": 22, "efficiency_of_an_ideal_solar_cell_0.5_μm_thick_by_direct_absorption_percent": 19.4}, "structure": {"cell": {"a": 6.144, "b": 6.3, "c": 8.887, "alpha": 110.25, "beta": 98.17, "gamma": 106.51}, "sites": [["K", "2i", 0.3671, 0.6461, 0.2648], ["At", "1a", 0, 0, 0], ["Br", "1g", 0, 0.5, 0.5], ["Br", "2i", 0.1485, 0.3144, 0.8487], ["Br", "2i", 0.4301, 0.7679, 0.6713]], "relaxed_in": "r²SCAN+rVV10", "starting_structure": "a guess, made by putting other elements into another crystal's structure, with its cell estimated from like compounds, by learned potentials and a fit to DFT's volumes"}, "ground_state": {"method": "r²SCAN+rVV10", "program": "dft", "energy_above_hull_meV_per_atom": 79, "magnetic_order": "none"}, "notes_on_the_results": {"notes": ["Every transition is moved up by 0.63 eV, which without the coupling would make the least direct gap 2.48 eV, as in HSE06. The coupling narrows r²SCAN's least direct gap by 0.47 eV, to 1.38 eV, which the shift makes 2.01 eV. It narrows r²SCAN's band gap by 0.50 eV, and the same change turns the 2.47 eV in HSE06 into 1.98 eV.", "The absorption at 589 nm is rough: near that height above the edge, a sum on this k-mesh without the coupling is up to 20% off the converged absorption.", "Some polarisation reaches 1 per μm at 2.01 eV, but from 2.71 to 2.88 eV none does, and only at 4.25 eV do they all. The first polarisation lies at 42° from a and the last at 49° from a, 89° apart. In between, the strongest absorption falls back to 0.15 per μm, at 2.76 eV.", "Up to 9 eV, the mean ε₂, smoothed by 0.1 eV, has peaks of 7.8 at 2.1 eV and 9.0 at 4.6 eV.", "Light of 589 nm lies above the direct gap, so the index there is the real part of a complex one, which we haven't tested and which can change fast with the wavelength. The mean index doesn't rise from 656 nm to 486, where it is 2.74 and 1.47, so it has no Abbe number.", "The mean indices, the absorption, its onsets and the efficiency are from n and k averaged over the three principal polarisations, whose permittivities are the eigenvalues of the complex tensor. The electronic permittivity is the mean of those eigenvalues in the static limit, and so needn't be the mean index squared. At 589 nm the three polarisations have indices of 1.66, 2.22 and 4.99, and coefficients 4πk/λ of 0.15, 0.11 and 67 per μm. The onsets that are given for single polarisations are for linear ones, which needn't be these. Where the polarisations differ much, a real film or powder can be far from their mean, depending on its grains' size and orientation.", "Sunlight (AM1.5G) offers 15.1 mA/cm² above the band gap of 1.98 eV, of which a film 500 nm thick on a mirror, with no reflection at its front, absorbs 12.6. With only the radiative loss of a perfect absorber with that gap, a film's efficiency would be 19.4%.", "Without the coupling, by the same functional and shift, absorption would reach 1 per μm at 2.48 eV, which is 0.01 eV above its band gap of 2.47 eV; the spread between polarisations would be 1.86 eV; the index at 589 nm would be 2.44; a film's efficiency would be 12.8%."]}, "run_times": {"this_property": ["r²SCAN single point (8 atoms, 40 k-points): 14 s on 4 vCPUs (Intel Xeon).", "r²SCAN single point (8 atoms, 144 k-points): 40 s on 16 vCPUs (Intel Xeon).", "r²SCAN single point with band energies, 2 runs (8 atoms, 40 k-points): 11 s (bands at 146 k-points) and 12 s (bands at 89 k-points) on 16 vCPUs (Intel Xeon).", "r²SCAN single point with band energies, 2 runs (8 atoms, 40 k-points): 20 s (bands at 30 k-points) and 20 s (bands at 15 k-points) on 4 vCPUs (Intel Xeon).", "HSE06 single point with band energies (8 atoms, 40 k-points, bands at 8 k-points): 12 s on 16 vCPUs (AMD EPYC).", "r²SCAN+SOC single point with band energies (8 atoms, 40 k-points, with a search for the band edges over many further k-points): 8.9 min on 16 vCPUs (Intel Xeon).", "r²SCAN+SOC single point with independent-particle optics (8 atoms, 75 k-points, 600-point k-mesh for the optics, 102 empty bands): 25 min on 16 vCPUs (Intel Xeon).", "r²SCAN single point with independent-particle optics (8 atoms, 75 k-points, 600-point k-mesh for the optics, 51 empty bands): 94 s on 16 vCPUs (Intel Xeon).", "r²SCAN single point with independent-particle optics (8 atoms, 60 k-points, 51 empty bands, k·p interpolation between the k-points): 11 min on 4 vCPUs (Intel Xeon).", "Together these used 11 vCPU-hours."]}}